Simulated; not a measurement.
{"formula": "NiGe", "space_group": "C2/m", "property": "optical response and colour of a metal", "method": {"name": "r²SCAN", "program": "dft", "known_error": "In our tests on 21 metals, its reflectance near 633 nm missed the measured one by 4 percentage points in the median, but by 19 to 28 in copper, TiN and AuAl₂, and in an earlier test by 38 in VN."}, "notes": ["The spectrum is that of independent particles, without local fields or spin–orbit coupling. The free electrons' damping isn't calculated, but taken as 0.1 eV. The transitions between bands are smeared by 0.1 eV, and their lifetimes, which would smooth peaks and dips, are left out.", "A reflectance is a flat surface's at normal incidence, and the colour is that of its mirror reflection in daylight. They and ε are means over polarisations. The film is free-standing and has that mean ε, and the sunlight is AM1.5G. The sphere is far smaller than the wavelength, and a value for a range is a mean over photon energy.", "The lowest plasmon is taken as the first energy at which ε₁ rises through zero with an ε₂ under 2, or under 5 if that zero is sharp. The strongest peak of energy loss can lie far higher. Over 8 eV ε₁ often grazes zero, so the plasmon can be many eV wide, and another zero could have counted. Its energy hasn't been tested against measurement."], "values": {"unscreened_plasma_energy_of_free_electrons_eV": 4.74, "least_unscreened_plasma_energy_over_polarisations_eV": 3.35, "polarisation_of_plasmon_and_onset": "in the direction in which the crystal conducts best", "lowest_plasmon_eV": 19.04, "interband_onset_eV": null, "reflectance_percent": {"450 nm": 44, "550 nm": 52, "633 nm": 55, "650 nm": 56}, "permittivity_at_633_nm": {"ε1": -1.5, "ε2": 19}, "interband_ε2": {"0.5 eV": 65, "0.75 eV": 36, "1 eV": 28, "1.25 eV": 24, "1.5 eV": 21, "2 eV": 18, "3 eV": 11, "5 eV": 14}, "plasmonic_quality_−ε1/ε2_at_633_nm": 0.08, "colour_CIELAB": {"L*": 78, "a*": -1, "b*": 8, "C*": 8}, "sunlight_absorbed_by_an_opaque_piece_percent": 42, "daylight_through_a_10_nm_film_percent": 27, "width_of_hyperbolic_range_eV": 0.0, "absorption_of_a_small_sphere_in_water_um2_per_um3": {"400 to 700 nm": 17, "700 to 1350 nm": 5.3}, "mean_interband_ε2_from_800_to_2500_nm": 32}, "structure": {"cell": {"a": 11.691, "b": 3.776, "c": 4.902, "beta": 101.3}, "sites": [["Ni", "2a", 0, 0, 0], ["Ni", "2c", 0, 0, 0.5], ["Ni", "4i", 0.2048, 0, 0.3291], ["Ge", "4i", 0.1859, 0, 0.825], ["Ge", "4i", 0.4293, 0, 0.71]], "relaxed_in": "r²SCAN", "starting_structure": "a calculated one from the Alexandria database"}, "ground_state": {"method": "r²SCAN", "program": "dft", "energy_above_hull_meV_per_atom": 42, "magnetic_order": "none"}, "notes_on_the_results": {"notes": ["The free electrons' plasma energy is 4.74 eV (6.4 along b, 4.0 nearly perpendicular to the ab plane and 3.3 at 5° from a). The plasmon is given for light polarised in the direction in which the crystal conducts best. That polarisation's ε₁ first rises through zero at 3.06 eV, but with an ε₂ of 9.2 that is too damped to count as a plasmon. The lowest zero that is sharp, or has little loss, is the plasmon at 19.04 eV.", "Up to 8 eV, the mean ε₂ of the transitions between bands has a local peak of 16 at 4.6 eV. For light polarised in the direction in which the crystal conducts best, the ε₂ of the transitions between bands is already over 1 at 0.3 eV, the lowest energy that is looked at, so no onset is given. A clear window, in which it stays under 1 just above the plasmon, is looked for only where the plasmon lies under 5 eV.", "At 633 nm, by axis, ε is −7.7 + 17i along b, 1.3 + 21i at 37° from a and 1.9 + 20i at 25° from c. Depending on the polarisation, the reflectance runs from 51 to 61%, a contrast of 11 points by the unrounded values.", "The absorption of a small sphere of it in water has no strong, clear peak between 0.5 and 5 eV, but rises to 37 μm² per μm³ by 5 eV. The sphere's plasmon needs ε₁ near −3.5 and a small ε₂.", "From 0.79 eV to 3.05 eV, ε₁ is negative for one polarisation and positive for another, and that is the widest of several such stretches. But to count as hyperbolic it has to be larger in size than ε₂ in both, and no such range is 0.05 eV wide. Within that stretch it comes nearest at 1.48 eV, where ε is −13 + 19i along b and 5.3 + 22i at 34° from c.", "The remaining notes are on the crystal's structure and ground state.", "The crystal lies 42 meV per atom above another structure of this formula, a measured one (COD 9008935) in space group Pnma."]}, "run_times": {"this_property": ["r²SCAN single point with independent-particle optics (8 atoms, 588 k-points, 54 empty bands): 41 min on 4 vCPUs (AMD EPYC)."]}}